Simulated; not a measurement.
{"formula": "DyHIBr", "space_group": "R3m", "property": "relaxed structure and formation energy", "method": {"name": "r²SCAN+rVV10", "program": "our DFT code", "known_error": "On layered crystals in our tests, it missed measured formation enthalpies by 0.08 eV per atom and volumes by 1.9% on average. Its competing phases and elements may have used any of our builds. Put on one zero, their energies agreed within 0.13 meV per atom in nine of ten, but about one magnetic run in fifty ended in another state."}, "notes": ["A learned potential took the relaxation's first steps, and DFT finished it. No distortion of lower symmetry was looked for, except any that an order of spins or orbitals brings, so the crystal may be unstable against one.", "The values with spin–orbit coupling rest on a further run, with no atom moved. All the others leave it out. In our tests on six compounds, our DFT code and VASP differed by 0.01 eV per atom on average in the coupling's effect on the formation energy.", "The hull is built from a list of measured and predicted phases of these elements, in the same method. Most of those were relaxed by a learned potential and then loosely by DFT, which in a few left the potential's cell as it was.", "The formation energy leaves out zero-point energy, which matters with so much hydrogen.", "Our list of phases has no other structure of this formula, so none was compared.", "Dy is calculated as trivalent, with its 4f electrons held in the core, so their moment and levels are left out. Its PAW file is pslibrary's, regenerated with an added f projector that was set by agreement with VASP.", "Holding 4f in the core leaves false steps in formation energy from one lanthanide to the next. The energy above the hull mostly cancels these steps. A frozen 4f shell overstates the lanthanides' contraction. In our r²SCAN tests against measured cells, insulators' volumes were typically 2% too large with Pr or Nd and 1 to 2% too small with Dy to Tm, against 0.5% too large with Y, La or Lu.", "The gap in r²SCAN+rVV10 is usually too narrow, but the 4f levels that are left out, above all Pr's and Tb's, can really lie inside a wide gap, and make the real one narrower still.", "With spin–orbit coupling a gap in r²SCAN+rVV10 is usually too narrow, so it needn't be nearer the real one than the gap without.", "Its values with spin–orbit coupling are our DFT code's without it, plus the changes that VASP finds in r²SCAN, since our DFT code can't add it with our PAW files that hold 4f electrons in the core."], "structure": {"cell": {"a": 3.889, "c": 22.067}, "sites": [["Dy", "3a", 0, 0, 0], ["H", "3a", 0, 0, 0.3347], ["I", "3a", 0, 0, 0.7634], ["Br", "3a", 0, 0, 0.5819]], "relaxed_in": "r²SCAN+rVV10", "before_relaxation": {"source": "a calculated one from the Alexandria database", "space_group": "R3m", "cell": {"a": 3.924, "c": 23.738}, "sites": [["Dy", "3a", 0, 0, 0], ["H", "3a", 0, 0, 0.3349], ["I", "3a", 0, 0, 0.7568], ["Br", "3a", 0, 0, 0.5875]]}}, "values": {"formation_energy_eV_per_atom": -1.579, "energy_above_hull_meV_per_atom": 7, "band_gap_eV": 3.57, "gap_is_direct": false, "least_direct_gap_eV": 3.83, "density_g_per_cm3": 6.38, "volume_Å3_per_atom": 24.09, "magnetic_order_without_4f_moments": "none", "formation_energy_with_spin_orbit_eV_per_atom": -1.566, "band_gap_with_spin_orbit_eV": 3.32, "least_direct_gap_with_spin_orbit_eV": 3.56, "dimensions_of_bonding": 2, "is_polar": true, "nearest_neighbours_Å": {"Dy–H": 2.25, "Dy–Br": 2.92, "H–I": 3.08}, "neighbours": {"Dy": "3 H at 2.25 Å, 3 Br at 2.92 Å and 3 I at 3.10 Å", "H": "3 Dy at 2.25 Å", "I": "3 H at 3.08 Å and 3 Dy at 3.10 Å", "Br": "3 Dy at 2.92 Å"}, "shortest_distances_of_other_pairs_Å": {"Dy–Dy": 3.89}, "lowest_mixture_of_other_formulas": [{"formula": "DyHBr2", "space_group": "P6_3/mmc", "share_of_atoms": 0.5, "formation_energy_eV_per_atom": -1.771, "structure_is_by_analogy": true}, {"formula": "DyHI2", "space_group": "P6_3/mmc", "share_of_atoms": 0.5, "formation_energy_eV_per_atom": -1.402, "structure_is_from": "OQMD"}], "energy_above_that_mixture_meV_per_atom": 7}, "notes_on_the_results": {"notes": ["Through its 3 H, 3 I and 3 Br, Dy shares faces with 6 Dy.", "The strongest bonds, judged by their lengths, form layers, and the shortest contact between those is I–Br at 4.03 Å.", "The formation energy is relative to hcp Dy (taken without spin, though weak 5d moments would lower that metal by about 20 meV per atom in r²SCAN with 4f frozen), H₂ molecules, solid I₂ and solid Br₂.", "No moments survive from a start with parallel spins.", "The band gap is indirect, from a point near k = (0.03, 0.03, 1.5) to a point near k = (0.12, 0.12, 0). The least direct gap lies at a point near k = (0.03, 0.01, 1.5). Here k is in the reciprocal axes of the conventional cell.", "In VASP's r²SCAN, the gap with spin–orbit coupling is 3.36 eV, against 3.60 eV without it. Its band edges weren't searched for again with spin–orbit coupling, so its gap with that may be too wide."]}, "run_times": {"relaxation_and_ground_state": ["The learned potential PET-OMat, first guess at the structure, which DFT may not use (4 atoms): 11 s on 4 vCPUs (AMD EPYC).", "Our DFT code, r²SCAN+rVV10 single point (4 atoms, 100 k-points, spin-polarised): 7 s on 4 vCPUs (Intel Xeon).", "Our DFT code, r²SCAN+rVV10 relaxation, 3 runs (4 atoms): from 7 s (100 k-points, 2 steps) to 13 s (400 k-points, 2 steps) on 4 vCPUs (Intel Xeon), summing to 31 s.", "Our DFT code, r²SCAN+rVV10 single point with band energies, 5 runs (4 atoms, 100 k-points): from 7 s (bands at 38 k-points) to 10 s (bands at 82 k-points) on 4 vCPUs (Intel Xeon), summing to 42 s."]}}